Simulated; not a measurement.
{"subject": "A step of wet etching: the Ta–N bond of TaO(OH)₂–NHTaO(OH)₂, attacked in water by HF with H₃O⁺, with 3 further water molecules", "context": "The cluster is a free molecule that stands for one site of the oxidised surface of a nitride of Ta, with no lattice to hold it. A metal starts with at most four neighbours here, fewer than it has in many solids, and so may react far more easily than its film. Its levels include its uptake of water, which is taken to be fast, so they aren't like for like with a nonmetal's. It can take up only the case's own few waters, which it shares with any second metal, so it may still have too few. The etchant is met in acidified HF. Clusters and etchants are crossed systematically, so this needn't be a workable etch, and one step's rate isn't a film's etch rate.", "cluster_smiles": "[O]=[Ta]([OH])([OH])[NH:2][Ta:1](=[O])([OH])[OH]", "etchant_smiles": "[FH:3].[OH3+]", "numbered_atoms": "1 is the centre, 2 leaves it, and 3 or an atom like it attacks. Protons on N, O, S and halogens are free to move, so the names are of the starting forms.", "total_charge": 1, "method": {"search": "A learned potential (OrbMol-v2), with a correction for the solvent that we fitted to DFT, searched at random for the complexes, intermediates and saddles, with protons passing directly or by way of the other molecules. It kept only paths on which the named etchant breaks the named bond, though a water may bind the centre too, and which leave the cluster's other bonds whole. So an attack by another of the molecules, on another bond or on a capping group may be faster. It also left out structures with a further bridge to a metal, which can be much lower. Most of that search ran on a quicker network that we taught to copy the potential, which then refined the lowest. A second search tried more of the waters on each metal, and other ways of sharing them and their protons, at the minima and saddles of the likelier paths, and a third did so again at those that then seemed to decide the barrier. DFT converged those that seemed clearly lower, and ωB97M-V chose among them. B3LYP-D4 binds each of a metal's ligands about 10 kJ/mol more weakly than ωB97M-V. That, and its liking for H₃O⁺, were then allowed for in choosing those forms, the paths and the side wells. All structures are closed shells, so no path by way of radicals, or of the solid's own electrons and holes, was searched.", "structures_and_vibrations": "B3LYP-D4 in PySCF, in a C-PCM continuum of water with SMD's radii (but at least 2 Å for metals), then converged the lowest candidates, followed each saddle downhill to both its ends by relaxations in short steps, and gave the vibrations, by differences of its forces. Its basis is def2-SVP on H to F, and def2-TZVP on heavier atoms without the main groups' f functions, with diffuse functions on N, chalcogens and halogens. Every structure, vibration and energy here is from DFT or beyond. ", "energies": "Final energies are single points by PySCF, in the def2-TZVPD basis with density fitting, in SMD's continuum of water at 25 °C, with SMD18's radii for Br and I and at least 2 Å for each metal. Elements past Kr have def2's scalar-relativistic core potentials, and there is no other relativity, no spin–orbit coupling and no counterpoise correction. The second continuum is C-PCM, with 1.2 times the van der Waals radii (1.32 Å for H, and at least 2.4 Å for metals) and no surface tensions. The values in a vacuum are on the same structures. There most ions with two or more negative charges don't bind their last electrons, which only the basis holds in. CCSD(T) is a composite estimate of its basis limit in a vacuum, with ωB97M-V's solvation energy added: Hartree–Fock in quadruple zeta, MP2's correlation extrapolated from triple and quadruple zeta (both by PySCF), and Psi4's DLPNO-CCSD(T) less its local MP2 in triple zeta, with its normal cut-offs, but for a tight one on pairs and looser ones on triples. The bases are jun-cc-pV(n+d)Z for H, B to F and Al to Cl, cc-pwCVnZ for the d block, and aug-cc-pwCVnZ less its highest diffuse shell for the heavier p block, with core potentials from Cu on. The d block's outer cores and the heavier p block's d shells are correlated, and other cores are frozen. On 14 small reactions of ours, the local approximation was 0.014 eV (0.6% of their mean size) from canonical CCSD(T) on average, and at most 0.04 eV (3%), and bound every complex a little too weakly.", "charges_and_bond_orders": "Charges, Wiberg's bond orders (both in intrinsic atomic orbitals) and frontier levels are ωB97M-V's in SMD. Atoms are numbered by their lines in that point's own structure, and angles are in degrees.", "free_energies": "A free energy adds to each method's energy the zero-point and thermal terms of a rigid rotor and harmonic oscillator, with Grimme's free-rotor entropy for soft modes, at 1 mol/L. Each state is the lowest arrangement that was found for it, with no symmetry number or entropy of conformers, so values are for one bond. Changes of conformer and of hydrogen bonds, the moves of protons away from an intermediate's centre or within the reactants' and products' complexes, and a metal's uptake of water are all taken to be fast.", "barriers_and_rates": "The barrier is the largest rise in free energy along the path, from the separate reactants, their complex, or any intermediate that is reached before that rise's top. B3LYP-D4, with estimated thermal terms, judges which minima off the path are so reached. But where such a minimum seemed deep enough to raise the barrier, and its way in lay within about 30 kJ/mol of that top, ωB97M-V at 25 °C settles it for all methods. Every method's barrier is along the path that is lowest by ωB97M-V, which needn't be its own lowest. Rates are Eyring's, with no tunnelling or recrossing. The continuum is that of pure water at 25 °C at every temperature, which is a rough stand-in for a hot or concentrated bath, and its own entropy is counted in the energy. Bringing molecules together costs a gas's entropy here, so a barrier from the separate reactants probably grows too fast with temperature, by roughly 15 kJ/mol in 100 K, and these rates give no reliable activation energy."}, "known_errors": "These calculations missed their check against measurements, in every method. On 31 measured rates of molecules in water, ωB97M-V's barriers are 13 kJ/mol (17%) off on average, which is over a hundredfold in rate. It orders 49 of 53 clearly different pairs of molecules' rates rightly, but its differences are about as far off as the measured ones are large. Against 19 etch rates of Si, Ge and their compounds, each taken as one site's barrier, it's 27 kJ/mol (30%) off, and orders only 16 of 21 clear pairs rightly, so it doesn't predict selectivities. Its 22 activation energies are 30 kJ/mol (51%) too low on average. No molecule tested an oxidation, fluoride's attack on Si, or any bond of Si or Ge but Si–O, and nothing tested HfO₂, ZrO₂, a low-k film or any III–V compound but AlN. For metals, ωB97M-V's barriers are 15 kJ/mol (29%) too low on average for eight exchanges on dissolved Al and Ga. Against nine etch rates of metals' oxides they are 44 (54%) too low, and order only 8 of 14 clear pairs rightly. In our own tests, three new searches in place of the one, with an earlier and less thorough way of following them up, moved 102 barriers by 4 kJ/mol (6%) on average, 13 of them by over 10, and by at most 26. Converging and vibrating the structures again in a triple-zeta basis on every atom moved 21 smaller cases' barriers by 1.2 kJ/mol (1.4%) on average, and by at most 4. The forces leave out the grid's response. Adding it, on a finer grid, moved 34 structures' free energies by 0.3 kJ/mol on average (0.4% of a typical barrier), and by at most 3.", "separate_reactants": {"about": "The zero of every level is the cluster alone at 1 mol/L, and the etchant together with its waters at 1 mol/L, each in the continuum. That leaves out the coming together of HF and H₃O⁺ from a dilute bath, whose free energy is +21 kJ/mol by ωB97M-V at 1 mol/L, from three waters round each. Its metal has taken up no more water there, so the other levels include any that it then binds.", "cluster": {"centre": "Ta6", "centre's_charge": 1.95, "centre's_neighbours": [{"atoms": "Ta6–N5", "group": "NH(Ta), which leaves", "length_ang": 2.019, "bond_order": 0.9, "charge": -1.04, "hydrogen_bonds_accepted": 0}, {"atoms": "Ta6–O7", "group": "O", "length_ang": 1.756, "bond_order": 1.75, "charge": -0.79, "hydrogen_bonds_accepted": 0, "angle_from_the_leaving_atom": 105}, {"atoms": "Ta6–O8", "group": "OH", "length_ang": 1.929, "bond_order": 0.9, "charge": -0.82, "hydrogen_bonds_accepted": 0, "angle_from_the_leaving_atom": 110}, {"atoms": "Ta6–O9", "group": "OH", "length_ang": 1.929, "bond_order": 0.9, "charge": -0.82, "hydrogen_bonds_accepted": 0, "angle_from_the_leaving_atom": 110}], "highest_filled_eV": -10.154, "lowest_empty_eV": 0.555, "imaginary_modes_counted_as_real_per_cm": ["8i"]}, "etchant_with_its_waters": {"molecules": "HF + H₃O⁺ + 3 H₂O", "highest_filled_eV": -12.274, "imaginary_modes_counted_as_real_per_cm": ["30i"]}}, "mechanism": "binding first: the metal takes a new group, beside its waters or in place of one, and the bond breaks afterwards", "lowest_path_found": [{"point": "the reactants' complex", "molecules": "Ta₂H₁₄NO₁₀⁺ + HF", "free_energy_at_25_C_kJ_per_mol": {"ωB97M-V": -141.0, "PBE0-D3(BJ)": -106.8, "r²SCAN-D4": -127.3, "LC-ωPBE-D3(BJ)": -147.8, "ωB97M-V in C-PCM": -182.2}, "energy_without_thermal_terms_by_ωB97M-V_kJ_per_mol": -221.2, "centre": "Ta6", "centre's_charge": 2.0, "centre's_neighbours": [{"atoms": "Ta6–N5", "group": "NH₂(Ta), which leaves", "length_ang": 2.21, "bond_order": 0.51, "charge": -0.96, "hydrogen_bonds_accepted": 0}, {"atoms": "Ta6–O7", "group": "OH", "length_ang": 1.915, "bond_order": 0.98, "charge": -0.77, "hydrogen_bonds_accepted": 0, "angle_from_the_leaving_atom": 97}, {"atoms": "Ta6–O8", "group": "OH", "length_ang": 2.089, "bond_order": 0.51, "charge": -0.78, "hydrogen_bonds_accepted": 2, "angle_from_the_leaving_atom": 79}, {"atoms": "Ta6–O9", "group": "OH", "length_ang": 1.88, "bond_order": 1.07, "charge": -0.72, "hydrogen_bonds_accepted": 0, "angle_from_the_leaving_atom": 89}, {"atoms": "Ta6–O12", "group": "OH₂", "length_ang": 2.214, "bond_order": 0.36, "charge": -0.71, "hydrogen_bonds_accepted": 0, "angle_from_the_leaving_atom": 79}, {"atoms": "Ta6–O14", "group": "OH", "length_ang": 1.915, "bond_order": 0.98, "charge": -0.76, "hydrogen_bonds_accepted": 0, "angle_from_the_leaving_atom": 158}]}, {"point": "saddle 1", "what": "Between the two ends of its descents, Ta6–F10 forms and H23 moves from F10 to O4.", "unstable_mode_per_cm": "108i", "that_mode_mostly_changes": ["Ta6–F10"], "free_energy_at_25_C_kJ_per_mol": {"ωB97M-V": -111.5, "PBE0-D3(BJ)": -84.3, "r²SCAN-D4": -100.6, "LC-ωPBE-D3(BJ)": -115.3, "ωB97M-V in C-PCM": -146.2}, "energy_without_thermal_terms_by_ωB97M-V_kJ_per_mol": -189.7, "centre": "Ta6", "centre's_charge": 2.03, "centre's_neighbours": [{"atoms": "Ta6–N5", "group": "NH₂(Ta), which leaves", "length_ang": 2.23, "bond_order": 0.48, "charge": -0.95, "hydrogen_bonds_accepted": 0}, {"atoms": "Ta6–O7", "group": "OH", "length_ang": 1.914, "bond_order": 0.97, "charge": -0.77, "hydrogen_bonds_accepted": 0, "angle_from_the_leaving_atom": 161}, {"atoms": "Ta6–O8", "group": "OH", "length_ang": 1.864, "bond_order": 1.12, "charge": -0.75, "hydrogen_bonds_accepted": 0, "angle_from_the_leaving_atom": 84}, {"atoms": "Ta6–O9", "group": "OH", "length_ang": 1.997, "bond_order": 0.72, "charge": -0.81, "hydrogen_bonds_accepted": 1, "angle_from_the_leaving_atom": 76}, {"atoms": "Ta6–F10", "group": "FH", "length_ang": 3.104, "bond_order": 0.04, "charge": -0.58, "hydrogen_bonds_accepted": 0, "angle_from_the_leaving_atom": 94}, {"atoms": "Ta6–O14", "group": "OH", "length_ang": 1.889, "bond_order": 1.04, "charge": -0.74, "hydrogen_bonds_accepted": 0, "angle_from_the_leaving_atom": 96}], "other_changing_bonds": [{"atoms": "O4–H23", "length_ang": 1.399, "bond_order": 0.27}, {"atoms": "F10–H23", "length_ang": 1.01, "bond_order": 0.55}], "other_imaginary_modes_counted_as_real_per_cm": ["71i"]}, {"point": "intermediate 1", "what": "an intermediate with the bond whole, and a new group other than water on the metal", "molecules": "Ta₂H₁₃NO₉F⁺ + H₂O", "free_energy_at_25_C_kJ_per_mol": {"ωB97M-V": -183.1, "PBE0-D3(BJ)": -146.9, "r²SCAN-D4": -169.0, "LC-ωPBE-D3(BJ)": -187.9, "ωB97M-V in C-PCM": -230.7}, "energy_without_thermal_terms_by_ωB97M-V_kJ_per_mol": -269.7, "centre": "Ta6", "centre's_charge": 2.04, "centre's_neighbours": [{"atoms": "Ta6–N5", "group": "NH₂(Ta), which leaves", "length_ang": 2.228, "bond_order": 0.48, "charge": -0.96, "hydrogen_bonds_accepted": 0}, {"atoms": "Ta6–O7", "group": "OH", "length_ang": 1.96, "bond_order": 0.82, "charge": -0.78, "hydrogen_bonds_accepted": 1, "angle_from_the_leaving_atom": 98}, {"atoms": "Ta6–O8", "group": "OH", "length_ang": 1.93, "bond_order": 0.94, "charge": -0.78, "hydrogen_bonds_accepted": 0, "angle_from_the_leaving_atom": 165}, {"atoms": "Ta6–O9", "group": "OH", "length_ang": 1.873, "bond_order": 1.11, "charge": -0.73, "hydrogen_bonds_accepted": 0, "angle_from_the_leaving_atom": 86}, {"atoms": "Ta6–F10", "group": "F", "length_ang": 1.963, "bond_order": 0.64, "charge": -0.57, "hydrogen_bonds_accepted": 0, "angle_from_the_leaving_atom": 81}, {"atoms": "Ta6–O12", "group": "OH₂", "length_ang": 2.203, "bond_order": 0.37, "charge": -0.71, "hydrogen_bonds_accepted": 0, "angle_from_the_leaving_atom": 77}]}, {"point": "saddle 2", "what": "Between the two ends of its descents, Ta6–N5 breaks.", "unstable_mode_per_cm": "72i", "that_mode_mostly_changes": ["N5–Ta6"], "free_energy_at_25_C_kJ_per_mol": {"ωB97M-V": -129.4, "PBE0-D3(BJ)": -96.2, "r²SCAN-D4": -119.3, "LC-ωPBE-D3(BJ)": -129.5, "ωB97M-V in C-PCM": -165.1}, "energy_without_thermal_terms_by_ωB97M-V_kJ_per_mol": -210.9, "centre": "Ta6", "centre's_charge": 2.1, "centre's_neighbours": [{"atoms": "Ta6–N5", "group": "NH₂(Ta), which leaves", "length_ang": 3.252, "bond_order": 0.05, "charge": -0.94, "hydrogen_bonds_accepted": 0}, {"atoms": "Ta6–O7", "group": "OH", "length_ang": 1.899, "bond_order": 1.01, "charge": -0.77, "hydrogen_bonds_accepted": 0, "angle_from_the_leaving_atom": 78}, {"atoms": "Ta6–O8", "group": "OH", "length_ang": 1.886, "bond_order": 1.04, "charge": -0.74, "hydrogen_bonds_accepted": 0, "angle_from_the_leaving_atom": 179}, {"atoms": "Ta6–O9", "group": "OH", "length_ang": 1.96, "bond_order": 0.82, "charge": -0.8, "hydrogen_bonds_accepted": 1, "angle_from_the_leaving_atom": 73}, {"atoms": "Ta6–F10", "group": "F", "length_ang": 1.955, "bond_order": 0.64, "charge": -0.57, "hydrogen_bonds_accepted": 0, "angle_from_the_leaving_atom": 76}, {"atoms": "Ta6–O12", "group": "OH", "length_ang": 1.981, "bond_order": 0.77, "charge": -0.8, "hydrogen_bonds_accepted": 1, "angle_from_the_leaving_atom": 75}]}, {"point": "the products' complex", "molecules": "TaH₈NO₅ + TaH₇O₅F⁺", "free_energy_at_25_C_kJ_per_mol": {"ωB97M-V": -253.4, "PBE0-D3(BJ)": -218.1, "r²SCAN-D4": -243.8, "LC-ωPBE-D3(BJ)": -257.9, "ωB97M-V in C-PCM": -303.6}, "energy_without_thermal_terms_by_ωB97M-V_kJ_per_mol": -333.2, "centre": "Ta6", "centre's_charge": 2.04, "centre's_neighbours": [{"atoms": "Ta6–N5", "group": "NH₃(Ta), which leaves", "length_ang": 6.398, "bond_order": 0, "charge": -0.79, "hydrogen_bonds_accepted": 0}, {"atoms": "Ta6–O7", "group": "OH", "length_ang": 1.91, "bond_order": 0.98, "charge": -0.77, "hydrogen_bonds_accepted": 0}, {"atoms": "Ta6–O8", "group": "OH", "length_ang": 1.921, "bond_order": 0.94, "charge": -0.79, "hydrogen_bonds_accepted": 0}, {"atoms": "Ta6–O9", "group": "OH₂", "length_ang": 2.2, "bond_order": 0.37, "charge": -0.72, "hydrogen_bonds_accepted": 0}, {"atoms": "Ta6–F10", "group": "F", "length_ang": 1.96, "bond_order": 0.62, "charge": -0.57, "hydrogen_bonds_accepted": 0}, {"atoms": "Ta6–O12", "group": "OH", "length_ang": 1.865, "bond_order": 1.12, "charge": -0.74, "hydrogen_bonds_accepted": 0}, {"atoms": "Ta6–O14", "group": "OH₂", "length_ang": 2.186, "bond_order": 0.39, "charge": -0.71, "hydrogen_bonds_accepted": 0}]}], "barrier": {"at_25_C_kJ_per_mol": {"ωB97M-V": 53.7, "PBE0-D3(BJ)": 50.7, "r²SCAN-D4": 49.7, "LC-ωPBE-D3(BJ)": 58.4, "ωB97M-V in C-PCM": 65.6}, "range_over_the_methods_kJ_per_mol": 15.9, "that_range_as_percent_of_ωB97M-V's_barrier": 30, "by_ωB97M-V_it_runs": "from intermediate 1 to saddle 2", "its_parts_by_ωB97M-V_kJ_per_mol": {"energy_in_a_vacuum": 73.8, "the_continuum": -15.0, "zero_point_energy": -5.1, "thermal_enthalpy": -0.1, "minus_T_times_entropy": 0.1}, "the_same_rise_by_the_structures'_B3LYP-D4_kJ_per_mol": 49.0}, "rates": [{"celsius": 25, "barrier_by_ωB97M-V_kJ_per_mol": 53.7, "log10_of_the_rate_per_second_with_1_mol_per_L_of_etchant_with_its_parts_together": {"ωB97M-V": 3.4, "PBE0-D3(BJ)": 3.9, "r²SCAN-D4": 4.1, "LC-ωPBE-D3(BJ)": 2.6, "ωB97M-V in C-PCM": 1.3}}, {"celsius": 80, "barrier_by_ωB97M-V_kJ_per_mol": 53.7, "log10_of_the_rate_per_second_with_1_mol_per_L_of_etchant_with_its_parts_together": {"ωB97M-V": 4.9, "PBE0-D3(BJ)": 5.4, "r²SCAN-D4": 5.5, "LC-ωPBE-D3(BJ)": 4.2, "ωB97M-V in C-PCM": 3.2}}], "net_reaction": {"about": "That bond's reaction with the neutral reagent, between separate molecules in the continuum with no explicit water, each at 1 mol/L but for water, which is pure. Against eight measured equilibria, ωB97M-V's net reactions are 28 kJ/mol (109%) too favourable for the four in which HF replaces a borate's OH, and 6 (47%) off on average for the rest. Against the NBS tables (Wagman et al., J. Phys. Chem. Ref. Data 11, Suppl. 2, 1982), ωB97M-V in SMD hydrates a lone HF 14 kJ/mol (43%) too weakly, and a water 4 kJ/mol (16%) too strongly, which by itself makes the side with HF too high.", "smiles": "F + [O]=[Ta]([OH])([OH])[NH][Ta](=[O])([OH])[OH] >> [NH2][Ta](=[O])([OH])[OH] + [O]=[Ta]([OH])([OH])[F]", "free_energy_at_25_C_kJ_per_mol": {"ωB97M-V": -81.1, "PBE0-D3(BJ)": -76.2, "r²SCAN-D4": -84.1, "LC-ωPBE-D3(BJ)": -83.7, "CCSD(T)": -72.9, "ωB97M-V in C-PCM": -76.5}, "energy_without_thermal_terms_by_ωB97M-V_kJ_per_mol": -71.8}, "starts_in_the_search": 10721, "series": ["MO(OH)₂–NHMO(OH)₂, in which what changes is the element M", "TaO(OH)₂–NHTaO(OH)₂ with each etchant"], "structures_ang": {"the separate cluster": ["O 1.448 -1.079 -2.802", "Ta 0.127 -0.381 -1.878", "O -1.469 -1.450 -2.061", "O -0.241 1.424 -2.452", "N 0.719 -0.368 0.050", "Ta -0.038 0.330 1.787", "O -1.573 1.060 1.346", "O -0.296 -1.123 3.030", "O 1.159 1.637 2.548", "H -1.533 -2.271 -2.574", "H 0.242 1.897 -3.149", "H 1.640 -0.805 0.201", "H -1.157 -1.457 3.326", "H 0.972 2.585 2.629"], "the reactants' complex": ["O 1.827 0.658 1.396", "Ta 1.866 0.914 -0.599", "O 2.208 2.789 -0.643", "O 1.450 -1.308 -0.591", "N -0.317 1.129 -0.071", "Ta -1.933 -0.153 0.724", "O -3.309 0.414 -0.481", "O -1.162 -1.387 -0.774", "O -2.317 1.168 2.006", "F -1.038 -0.639 -3.070", "O 1.214 0.750 -2.384", "O -0.221 -0.786 1.976", "O 3.681 0.304 -0.755", "O -2.736 -1.697 1.523", "H 2.538 3.343 0.083", "H 1.761 -1.767 0.206", "H -0.740 1.523 -0.919", "H -1.536 -2.283 -0.764", "H -3.498 -0.009 -1.333", "H -0.299 1.913 0.591", "H 2.678 0.428 1.801", "H -1.127 -0.965 -2.105", "H 0.467 -1.489 -0.652", "H 0.648 -0.278 1.839", "H -0.009 -1.732 2.004", "H -2.241 1.956 2.557", "H 4.063 -0.583 -0.682", "H 0.445 0.292 -2.785", "H -2.364 -2.506 1.903"], "saddle 1": ["O 1.076 -2.377 0.382", "Ta 0.814 -0.667 1.285", "O 1.695 -0.900 2.990", "O 2.031 0.257 0.362", "N -0.960 -0.231 0.049", "Ta -1.005 1.336 -1.537", "O -0.598 2.930 -2.515", "O -0.020 0.103 -2.528", "O -0.906 2.385 0.159", "F 2.002 2.048 -1.245", "O 1.622 -1.889 -2.262", "O -0.911 -1.771 2.455", "O -0.116 1.090 2.216", "O -2.831 1.109 -1.964", "H 1.277 -1.092 3.843", "H 1.455 -2.189 -1.336", "H -1.187 -1.105 -0.438", "H 0.633 -0.667 -2.448", "H -0.010 3.689 -2.392", "H -1.762 -0.044 0.660", "H 0.555 -3.159 0.621", "H 1.384 -2.640 -2.827", "H 2.064 1.296 -0.573", "H -0.642 -2.390 3.153", "H -1.642 -2.204 1.983", "H -0.850 3.350 0.077", "H 0.428 1.563 2.867", "H -0.430 1.755 1.514", "H -3.166 0.412 -2.553"], "intermediate 1": ["O -1.278 -3.150 -0.527", "Ta -0.171 -1.949 0.458", "O -1.469 -1.315 1.702", "O 0.754 -3.284 1.501", "N -0.768 -0.152 -0.753", "Ta 0.338 1.746 -1.120", "O 1.894 1.385 0.016", "O 1.111 3.335 -1.898", "O -0.710 2.456 0.261", "F -0.868 1.793 -2.668", "O -2.118 1.302 2.224", "O 1.433 0.297 -2.366", "O 1.309 -1.795 -0.898", "O 1.167 -0.552 1.627", "H -1.750 -0.406 1.964", "H 1.524 -3.185 2.080", "H -1.702 0.105 -0.422", "H 0.878 3.785 -2.724", "H 2.767 1.158 -0.344", "H -0.928 -0.561 -1.680", "H -1.257 2.074 1.002", "H -3.070 1.487 2.174", "H -2.209 -3.363 -0.359", "H 1.081 0.117 -3.254", "H -1.848 1.613 3.104", "H 1.497 -0.599 -1.877", "H 2.077 -2.374 -0.774", "H 1.533 0.221 1.111", "H 0.780 -0.190 2.440"], "saddle 2": ["O -1.289 -3.210 -0.387", "Ta -0.475 -1.967 0.821", "O -1.732 -2.288 2.243", "O 0.920 -2.967 1.731", "N -1.300 -0.322 0.013", "Ta 0.522 1.743 -1.715", "O 1.735 1.216 -0.351", "O 1.561 2.929 -2.750", "O -0.493 2.801 -0.413", "F -1.189 1.694 -2.660", "O -0.212 2.107 2.247", "O 0.775 -0.011 -2.600", "O 1.115 -1.779 -0.707", "O 0.617 -0.301 1.827", "H -2.613 -1.884 2.279", "H -0.951 -3.440 -1.266", "H -1.325 0.628 0.375", "H 1.521 3.899 -2.699", "H 1.575 0.592 0.385", "H -2.027 -0.442 -0.694", "H -1.412 3.054 -0.593", "H -1.080 2.196 2.671", "H 1.826 -2.758 1.996", "H 0.110 -0.315 -3.239", "H -0.329 2.458 1.330", "H 1.017 -1.176 -1.504", "H 1.684 -2.529 -0.938", "H 0.232 0.617 2.050", "H 1.217 -0.546 2.549"], "the products' complex": ["O 0.283 1.391 1.178", "Ta -1.250 1.239 0.280", "O -0.519 0.428 -1.399", "O -2.432 2.376 1.335", "N -1.019 3.146 -0.973", "Ta 2.068 -2.253 0.526", "O 2.029 -3.938 -0.372", "O 2.784 -2.899 2.188", "O 2.261 -0.237 1.386", "F 3.814 -1.758 -0.213", "O -3.218 1.071 -1.039", "O 0.257 -2.113 0.947", "O -1.807 -0.522 1.032", "O 1.508 -1.136 -1.267", "H -0.956 0.442 -2.263", "H 3.095 0.247 1.275", "H -0.170 3.137 -1.545", "H 2.759 -2.433 3.037", "H 2.760 -4.392 -0.821", "H -1.805 3.268 -1.620", "H -0.985 3.990 -0.394", "H -3.303 0.318 -1.648", "H -3.272 2.761 1.048", "H -0.572 -1.545 0.981", "H -4.076 1.154 -0.593", "H 1.496 0.432 1.300", "H -2.641 -0.922 0.741", "H 0.693 -0.523 -1.324", "H 2.220 -0.728 -1.784"]}, "run_times": ["search by a learned potential (OrbMol-v2) plus a model of solvation (29 atoms): 666 s on 32 vCPUs (AMD EPYC).", "convergence of saddles, with the descents to their ends, by B3LYP-D4 in C-PCM water, in PySCF, 4 runs (29 atoms): 714 to 1,683 s each on 16 vCPUs (AMD EPYC, Intel Xeon).", "relaxation of the lowest candidates by B3LYP-D4 in C-PCM water, in PySCF, 6 runs (29 atoms): 384 to 1,203 s each on 16 vCPUs (AMD EPYC, Intel Xeon).", "search by a learned potential (OrbMol-v2) plus a model of solvation, 7 runs (9 to 29 atoms): 14 to 1,363 s each on 16 vCPUs (AMD EPYC, Intel Xeon).", "vibrations by B3LYP-D4 in C-PCM water, in PySCF, 7 runs (29 atoms): 862 to 1,394 s each on 32 vCPUs (AMD EPYC, Intel Xeon).", "def2-TZVPD single points in PySCF, in four functionals in SMD water, and in ωB97M-V also in C-PCM and a vacuum, 9 runs (29 atoms): 1,033 to 1,285 s each on 8 vCPUs (AMD EPYC, Intel Xeon).", "relaxation of the lowest candidates by B3LYP-D4 in C-PCM water, in PySCF (14 atoms): 260 s on 8 vCPUs (AMD EPYC).", "vibrations by B3LYP-D4 in C-PCM water, in PySCF (14 atoms): 252 s on 16 vCPUs (AMD EPYC).", "relaxation of the lowest candidates by B3LYP-D4 in C-PCM water, in PySCF, 9 runs (2 to 15 atoms): 12 to 165 s each on 4 vCPUs (AMD EPYC, Intel Xeon).", "vibrations by B3LYP-D4 in C-PCM water, in PySCF, 5 runs (2 to 15 atoms): 7 to 311 s each on 4 vCPUs (AMD EPYC, Intel Xeon).", "search by a learned potential (OrbMol-v2) plus a model of solvation, 3 runs (2 to 9 atoms): 11 to 246 s each on 4 vCPUs (AMD EPYC).", "def2-TZVPD single points in PySCF, in four functionals in SMD water, and in ωB97M-V also in C-PCM and a vacuum, 6 runs (2 to 15 atoms): 11 to 483 s each on 4 vCPUs (AMD EPYC)."]}